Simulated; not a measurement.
{"material": "amorphous Zn₇₆Sn₁₈Ga₆ oxide", "family": "amorphous oxide semiconductors", "design": {"base": "Zn", "second": "Ga", "second_percent": 6, "third": "Sn", "third_percent": 18, "fourth": null, "fourth_percent": 0}, "nominal_atomic_percent": {"Ga": 2.71, "O": 54.75, "Sn": 8.14, "Zn": 34.39}, "method": "One cell of this glass, which learned potentials quenched from the melt and DFT then relaxed. One cell's values scatter about the glass's. Springs kept the hot anions from pairing. So fast a quench leaves more disorder than a real glass has, and the composition may really crystallise or unmix. VASP then calculated the cells in r²SCAN+rVV10 at one k-point, without spin. A cell counts as relaxed if no force is over 0.15 eV/Å. A learned potential proposes how the ions follow a strain or a field, and directions in which it slides are pinned. That can leave one cell's modulus a fifth too high. The moduli are Voigt's averages, an upper bound. Neighbours are counted within 1.32 times the cation's usual distance to its three nearest anions, and their means are over the cations. The mean bond length averages each kind of bond's median. The formation energy is from the elements' crystals and molecules, whose runs had their own cutoff and k-meshes, with no correction. The electrons' responses are plain r²SCAN's. ε∞ is from our DFT code, by perturbation theory on a 3×3×3 mesh, with the cells as VASP had relaxed them. The ions' part of κ is VASP's, with Born charges from a finite field at one k-point. The spectrum is VASP's, of independent electrons on a 3×3×3 mesh, with the empty bands raised by HSE06's shift. Tauc's line is fitted where α is 30,000 to 200,000 per cm, and no gap is given where it ends well below the cells' lowest transitions. The index is at 633 nm, from our DFT code's ε∞, with that spectrum's dispersion.", "check_against_measurements": {"summary": "Against measurements on dense films and bulk glasses of oxides and oxynitrides, this method's mean error, and its root-mean-square error in a change, were: density 1% low and 5% (45 cases); Young's modulus 18% low and 21% (29 cases); index 1% high and 3% (34 cases); dielectric constant κ 3% low and 37% (76 cases); Tauc gap 13% low and 23% (31 cases, and 1 with no value). Over amorphous materials of all sorts, they were 1% high and 2% for 50 bond lengths, and 1% high and 13% for 53 coordination numbers. No formation energy or thermal conductivity was compared. Those cases had ε∞ from VASP's finite field at one k-point, so the index and κ with our DFT code's ε∞ haven't been compared with measurements.", "properties": {"density": {"bar": "met", "least_change_taken_as_resolved": "12%"}, "Young's modulus": {"bar": "missed, with an error in a change of 21% (23% among films), against a bar of 11% and 64% for predicting no change", "least_change_taken_as_resolved": "26%"}, "refractive index": {"bar": "missed, with an error in a change of 4.1% among films, against a bar of 3.5% and 19% for predicting no change", "least_change_taken_as_resolved": "7%"}, "dielectric constant κ": {"bar": "missed, with an error in a change of 37% (45% among films), against a bar of 15% and 90% for predicting no change", "least_change_taken_as_resolved": "57%"}, "mean bond length": {"bar": "missed, with an error in a change of 2.7% among films, against a bar of 2% and 22% for predicting no change", "least_change_taken_as_resolved": "4%"}, "mean coordination number": {"bar": "missed, with an error in a change of 13% (15% among films), against a bar of 10% and 69% for predicting no change", "least_change_taken_as_resolved": "17%"}}}, "atoms_in_the_cell": {"Ga": 4, "O": 56, "Sn": 8, "Zn": 34}, "density_g_per_cm3": 5.983, "youngs_modulus_gpa": 108.719, "mean_coordination": 4.717, "mean_bond_length_angstrom": 2.011, "formation_energy_ev_per_atom": -1.649, "static_dielectric_constant": 14.413, "refractive_index": 2.138, "bulk_modulus_gpa": 105.278, "shear_modulus_gpa": 40.937, "electronic_dielectric_constant": 4.308, "hse06_gap_between_levels_at_gamma_ev": 2.268, "failures": [], "structure_from_the_learned_potential": {"cubic_cell_side_angstrom": 10.659, "positions_angstrom": {"Ga": [[7.678, 10.355, 2.757], [2.053, 5.239, 0.023], [9.935, 3.185, 1.179], [1.567, 4.01, 7.379]], "O": [[10.127, 9.749, 0.517], [1.726, 9.407, 1.825], [6.267, 4.9, 9.599], [9.805, 7.14, 1.963], [7.494, 10.213, 0.974], [3.832, 1.011, 1.34], [4.637, 7.053, 7.968], [8.713, 9.585, 6.241], [5.579, 7.214, 5.139], [0.147, 8.683, 4.027], [3.9, 5.685, 0.244], [8.555, 4.689, 0.452], [1.515, 7.108, 0.493], [1.617, 3.489, 3.744], [2.04, 0.237, 9.855], [7.57, 7.557, 7.536], [6.922, 7.547, 0.659], [3.698, 3.94, 8.203], [0.131, 9.703, 8.506], [9.008, 4.713, 8.291], [10.434, 7.2, 6.978], [0.407, 4.634, 0.696], [6.105, 3.097, 0.637], [2.705, 8.486, 5.755], [4.169, 3.397, 2.674], [4.83, 1.766, 9.212], [7.939, 9.912, 8.963], [6.079, 5.872, 2.673], [8.188, 6.445, 5.1], [1.155, 5.273, 8.96], [9.62, 7.452, 9.713], [4.312, 4.848, 4.893], [2.189, 5.595, 6.503], [4.729, 9.226, 9.723], [6.23, 4.951, 6.729], [5.988, 9.922, 6.266], [5.275, 2.043, 5.962], [2.736, 3.412, 0.115], [2.399, 8.176, 8.924], [0.685, 0.575, 5.813], [10.548, 3.872, 6.156], [3.182, 0.121, 7.304], [7.598, 8.722, 3.662], [9.159, 2.221, 10.404], [7.356, 3.663, 4.74], [0.828, 2.453, 8.355], [9.288, 0.486, 3.296], [9.34, 3.431, 2.861], [2.926, 6.688, 3.088], [3.453, 0.766, 4.177], [4.835, 9.123, 3.162], [0.539, 6.154, 4.102], [0.716, 1.877, 1.404], [7.897, 2.037, 7.689], [2.557, 2.774, 6.237], [6.544, 1.059, 3.347]], "Sn": [[7.12, 8.328, 5.692], [1.178, 9.098, 10.255], [9.907, 5.506, 9.891], [6.322, 5.358, 4.694], [1.091, 7.487, 2.465], [4.634, 3.727, 10.046], [3.963, 1.98, 7.438], [9.253, 8.565, 8.016]], "Zn": [[8.8, 8.222, 0.756], [6.852, 3.135, 6.549], [4.056, 7.354, 9.84], [0.96, 7.629, 5.47], [2.456, 10.386, 5.431], [10.461, 4.387, 3.999], [9.201, 7.34, 3.729], [4.201, 5.446, 6.87], [9.631, 2.853, 7.777], [3.414, 10.228, 2.498], [6.093, 7.901, 2.413], [1.383, 2.039, 10.209], [2.489, 2.564, 2.066], [6.886, 5.55, 0.842], [9.328, 5.563, 6.524], [7.585, 3.306, 9.934], [5.289, 0.313, 4.759], [6.538, 9.181, 10.207], [6.442, 6.192, 8.217], [1.002, 2.298, 5.106], [8.828, 0.361, 10.348], [9.972, 10.237, 4.903], [5.385, 1.972, 1.989], [3.913, 2.883, 4.564], [3.984, 0.267, 10.237], [3.924, 7.89, 4.369], [1.574, 6.881, 7.847], [4.199, 5.303, 2.327], [8.012, 2.346, 3.576], [0.173, 0.106, 2.059], [2.364, 5.232, 4.509], [3.937, 8.914, 7.635], [1.21, 0.489, 7.822], [7.331, 0.247, 7.346]]}}, "structure_relaxed_by_dft": {"cubic_cell_side_angstrom": 10.646, "positions_angstrom": {"Ga": [[7.668, 10.337, 2.762], [2.063, 5.229, 0.015], [9.928, 3.191, 1.187], [1.555, 4.016, 7.359]], "O": [[10.123, 9.747, 0.518], [1.732, 9.391, 1.815], [6.262, 4.897, 9.591], [9.784, 7.134, 1.938], [7.502, 10.198, 0.971], [3.845, 1.01, 1.335], [4.627, 7.043, 7.955], [8.682, 9.587, 6.236], [5.567, 7.197, 5.13], [0.144, 8.68, 3.998], [3.908, 5.683, 0.252], [8.553, 4.681, 0.456], [1.493, 7.095, 0.478], [1.615, 3.489, 3.727], [2.036, 0.243, 9.842], [7.563, 7.545, 7.525], [6.893, 7.541, 0.655], [3.7, 3.941, 8.19], [0.136, 9.692, 8.49], [9.005, 4.707, 8.306], [10.421, 7.2, 6.972], [0.423, 4.636, 0.714], [6.124, 3.071, 0.619], [2.684, 8.462, 5.75], [4.183, 3.386, 2.665], [4.847, 1.76, 9.183], [7.93, 9.905, 8.952], [6.083, 5.86, 2.674], [8.177, 6.433, 5.098], [1.156, 5.27, 8.943], [9.586, 7.46, 9.701], [4.309, 4.839, 4.88], [2.179, 5.604, 6.477], [4.725, 9.219, 9.707], [6.227, 4.945, 6.724], [5.949, 9.893, 6.275], [5.273, 2.026, 5.95], [2.744, 3.399, 0.107], [2.409, 8.175, 8.922], [0.671, 0.574, 5.805], [10.518, 3.873, 6.143], [3.175, 0.124, 7.286], [7.588, 8.702, 3.664], [9.188, 2.225, 10.369], [7.359, 3.644, 4.748], [0.833, 2.456, 8.346], [9.273, 0.503, 3.303], [9.323, 3.433, 2.868], [2.922, 6.681, 3.072], [3.415, 0.773, 4.169], [4.835, 9.132, 3.179], [0.529, 6.146, 4.077], [0.724, 1.876, 1.419], [7.868, 2.042, 7.737], [2.555, 2.78, 6.218], [6.528, 1.047, 3.358]], "Sn": [[7.103, 8.314, 5.688], [1.178, 9.092, 10.241], [9.906, 5.522, 9.903], [6.321, 5.339, 4.69], [1.083, 7.477, 2.45], [4.641, 3.714, 10.03], [3.955, 1.981, 7.422], [9.238, 8.566, 8.001]], "Zn": [[8.772, 8.24, 0.757], [6.841, 3.128, 6.56], [4.067, 7.342, 9.835], [0.936, 7.608, 5.45], [2.434, 10.354, 5.426], [10.431, 4.37, 4.035], [9.18, 7.299, 3.71], [4.193, 5.449, 6.852], [9.619, 2.843, 7.795], [3.401, 10.219, 2.492], [6.079, 7.889, 2.414], [1.371, 2.035, 10.203], [2.499, 2.553, 2.06], [6.885, 5.541, 0.843], [9.298, 5.558, 6.538], [7.598, 3.307, 9.877], [5.258, 0.282, 4.741], [6.53, 9.184, 10.192], [6.436, 6.188, 8.215], [1.021, 2.274, 5.074], [8.83, 0.375, 10.322], [9.951, 10.215, 4.901], [5.408, 1.958, 1.984], [3.917, 2.87, 4.552], [3.98, 0.276, 10.219], [3.913, 7.872, 4.369], [1.589, 6.889, 7.832], [4.198, 5.295, 2.324], [8.021, 2.318, 3.593], [0.178, 0.11, 2.068], [2.361, 5.224, 4.49], [3.95, 8.916, 7.635], [1.206, 0.494, 7.815], [7.281, 0.256, 7.351]]}}, "run_times": ["r²SCAN response to a field in our DFT code, 4 runs (97 to 102 atoms): 27 to 32 s each on one H100."]}